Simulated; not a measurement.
{"formula": "La9In2Ga", "space_group": "P4/mmm", "property": "magnetic moments under pressure", "method": {"name": "r²SCAN, from cells of slightly less and more volume with the shape and atoms relaxed, at 0 K", "program": "dft", "known_error": "In our tests of r²SCAN on three strongly magnetic metals, the net moment's fall with pressure was within 12% of the measured one in two of them, but three times too small in YFe₂, and in 29 crystals whose d ln m/d ln V was 1 or more, another meta-GGA found no magnetic order in half, and typically differed by a factor of two in the rest."}, "caution": "The crystal's structure or ground state is in some doubt; see the notes after the results.", "values": {"log_moment_slope_with_log_volume": 10.4, "hydrostatic_bulk_modulus_GPa": 37.8}, "structure": {"cell": {"a": 5.032, "c": 15.101}, "sites": [["La", "1a", 0, 0, 0], ["La", "2e", 0, 0.5, 0.5], ["La", "2g", 0, 0, 0.329], ["La", "4i", 0, 0.5, 0.1602], ["In", "2h", 0.5, 0.5, 0.3308], ["Ga", "1c", 0.5, 0.5, 0]], "relaxed_in": "r²SCAN", "starting_structure": "a calculated one from the Alexandria database"}, "ground_state": {"method": "r²SCAN", "program": "dft", "energy_above_hull_meV_per_atom": 30, "magnetic_order": "ferromagnetic", "kind_of_order_is_decided_in_this_method": false}, "notes_on_the_results": {"notes": ["With 2% less and more volume (steps of 0.02 in ln V), and the shape and atoms relaxed, in the same magnetic order, the pressure changes by +0.80 and −0.72 GPa, which is a bulk modulus of 37.8 GPa. Each 1% of volume changes a by 0.34% and c by 0.33%.", "The integral of the spin density's size, which is 0.19 μB per atom, changes by −19.02% when squeezed and by +22.69% when stretched, so d ln m/d ln V is 10.43. The net moment changes by −0.386 and +0.454 μB per formula unit.", "The remaining notes are on the crystal's structure and ground state.", "The magnetic order is undecided, since the lowest states are too close to rank with confidence. DFT often gives a metal weak moments that the real one lacks, so this one's may not be real."]}, "run_times": {"this_property": ["r²SCAN relaxation in a fixed cell, 5 runs (12 atoms, 256 k-points, spin-polarised): from 42 s (2 steps) to 3.1 min (4 steps) on 16 vCPUs, summing to 9.5 min."]}}